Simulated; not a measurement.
{"formula": "Ag2Mo3OSe6", "space_group": "P-62m", "property": "magnetic ground state among collinear orders", "method": {"name": "r²SCAN", "program": "dft", "known_error": "On metals with no moment on V to Ni or in an f shell in our tests, it told rightly whether a magnet has a net moment or is an antiferromagnet in 4 of 7, gave moments to 7 of 18 that have no magnetic order, and made weak magnets' moments several times too large. Its competing phases and elements may have used one too. Put on one zero, their energies agreed within 0.13 meV per atom in nine of ten, but about one magnetic run in fifty ended in another state."}, "notes": ["The moments are spins alone, and a site's is that within a sphere whose radius is about 0.4 of its atom's shortest bond.", "r²SCAN can give a metal moments that are too large, or that the real one lacks, and can choose the wrong order."], "caution": "Some of these results are doubtful; see the notes after them.", "values": {"magnetic_order": "antiferromagnetic", "kind_of_order_is_decided_in_this_method": false, "net_moment_μB_per_formula_unit": 0.0, "site_moments_μB": {"O": [0.36, -0.36]}, "list_of_orders": [{"order": "the ground state's order (spins opposed in 2/3 of the O–O pairs at 5.74 Å)", "energy_meV_per_magnetic_atom": -2.6}, {"order": "parallel spins", "energy_meV_per_magnetic_atom": 0}, {"order": "no moments", "energy_meV_per_magnetic_atom": 33}]}, "structure": {"cell": {"a": 5.744, "c": 8.211}, "sites": [["Ag", "2c", "1/3", "2/3", 0], ["Mo", "3g", 0.3039, 0, 0.5], ["O", "1a", 0, 0, 0], ["Se", "2e", 0, 0, 0.2783], ["Se", "4h", "1/3", "2/3", 0.3074]], "relaxed_in": "r²SCAN", "starting_structure": "a calculated one, made by putting other elements into a structure from the Materials Project or the Crystallography Open Database and relaxing it with the learned potential PET-OMat"}, "ground_state": {"method": "r²SCAN", "program": "dft", "energy_above_hull_meV_per_atom": 470}, "notes_on_the_results": {"notes": ["By their coarse meshes of k-points, the list's energies can be several meV off.", "The magnetic order is undecided, since the lowest states are too close to rank with confidence. The values are for one of them. Spins are opposed in 2/3 of the O–O pairs at 5.74 Å and in none at 8.21 Å. The spins form alternating (100) layers, 5.0 Å apart.", "This is the lowest state found from five collinear starts. The list's distances and energies, per O, are from rougher runs with fewer k-points, on the structure relaxed from parallel spins. With the full k-points, and relaxed only where that promised a gain, this state lies 3.3 meV per O below parallel spins. Relaxing this order promised next to no gain, so its structure is the one to which the parallel start relaxed."]}}